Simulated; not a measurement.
{"step": "Ir(EtCp)(cod)* → Ir(EtCp)* + cod*", "covered_by": "CO*, 9 in the cell, or 5.6 a nm²", "abbreviations": {"EtCp": "ethylcyclopentadienyl, C7H9", "cod": "1,5-cyclooctadiene, C8H12"}, "face": "Ir(111)", "about": "Part of a network of reactions for the thermal atomic layer deposition of Ir on itself. The slab was cut from the crystal at rev-vdW-DF2's lattice (a = 3.859 Å), and is 11.1 Å thick, with its lowest 67% of atoms held. In rev-vdW-DF2's tests of this slab with Cl, CO and an adatom, a finer k-mesh than the energies' moved an energy of adsorption by up to 0.02 eV (1.0%), a wider cell (where the site was the same) by 0.05 eV (2.3%), and more held layers by 0.06 eV (2.9%), where the percentages are of those energies' mean size.", "method": "Plane-wave PAW DFT in our DFT code. rev-vdW-DF2 made the structures and vibrations, from starts that learned potentials proposed, and r²SCAN+rVV10, optB88-vdW and RPBE are single points on those structures. optB88-vdW is close kin to rev-vdW-DF2, so their agreement shows little. RPBE has no dispersion, so it binds large fragments too weakly, to the slab and to each other. A star marks what is adsorbed. Energies are electronic, with no zero-point energy unless they say so. PET-MAD ran with D3 dispersion. The slab is Ir150, with its lowest 100 atoms held, in a cell of 1.61 nm² by 32.5 Å, with a dipole correction. Its k-mesh is 2×2 shifted for structures and 3×3 shifted for energies, which are extrapolated from a Gaussian smearing of 0.2 eV. Each energy had a search for lower electronic states. rev-vdW-DF2's also tested for a magnet, and the other methods have spin only where it found one. In a bond or a structure the slab's atoms are marked (s) and the layer's (l), and z is from the slab's highest atom under the layer alone. Atoms count as bonded within 1.22 times the sum of their covalent radii plus 0.1 Å, and hollows of different stacking aren't told apart. Wavenumbers are with the slab held still, so by the reduced mass the stretch of a bond to one of its atoms is too low, by up to about half where that atom is much the lighter. The layer is held still too, so the stretch of a heavy atom's bond to one of its light atoms can be several times too low. The layer's copies are spectators, and whatever the equation names is added to them. Every structure has that same count, which stay whole on the slab but are arranged anew, and its energy is taken against the layer alone, as its own search arranged it, which needn't be the lowest way. What is added can squeeze the spectators into the rest of a small cell, which can cost more than on a wide face at this coverage. Only a metal atom that is added, bare or in a complex, may bond to spectators, and not if one of its ligands is their like. Any other bond to one counts as another species, and so as another step. Whether such a layer would form, or last at a process's temperature, isn't tested here. Each reactant and product is at its lowest found, in a cell of its own with the whole layer. But Ir(EtCp)(cod)* was sought by landing the free molecule, so a lower form may lie behind a barrier. A path may pass through such a form, and the values still count from the given one.", "the_layer_alone_in_rev-vdW-DF2": {"copies_by_their_bonds": {"C to 1 Ir": 9}}, "search": "The learned potential PET-MAD began 64 scans, tried tops in 224 further arrangements of the spectators, and refined the lowest. DFT tried 3 of its lowest paths, and a lower one may exist. Moves between sites, of the spectators too, are taken to be faster than the step.", "known_errors": ["Against 15 barriers of small molecules on Ru, Rh, Ir and NiAl, derived from measurements (three are those of functionals that match molecular beams, one of them RPBE), the mean absolute error was 0.41 eV (46% of the mean size) in rev-vdW-DF2, 0.50 (55%) in r²SCAN+rVV10, 0.35 (39%) in optB88-vdW and 0.16 (18%) in RPBE. On average rev-vdW-DF2 put the 7 from the gas 0.56 eV (77%) too low, the 5 splittings on the surface 0.29 eV (31%) too low and the 3 recombinations 0.28 eV (22%) too high. In rev-vdW-DF2, 29 differences between them of over 0.2 eV (0.87 on average) were 58% off, and 86% had the right sign. So rev-vdW-DF2 missed our pass mark (0.2 eV and 25%, with differences under 50% off and 85% right in sign). RPBE met it. Trends between faces are barely tested. No measured case had a halogen, a precursor or a large ligand, or was on Mo or a silicide.", "In all 26 whole reactions that were checked against tabulated enthalpies (of metal halides, carbonyls and RuO₄), all four methods put the way from the gaseous precursor to the film too far uphill, by a mean 1.6 to 1.9 eV a molecule (47% to 57% of the mean size). Their spread doesn't show this error, and how it's shared among the steps is unknown.", "That check is of clean faces. Among spectators only two values were checked, water's binding among O on Ru and CO's barrier to burning among O on Rh (with 0.44 of a layer, against the measured 0.5), and the mean absolute error was 0.18 eV (20% of the mean size) in rev-vdW-DF2, 0.33 (37%) in r²SCAN+rVV10, 0.18 (21%) in optB88-vdW and 0.27 (30%) in RPBE. These are too few for a pass.", "A lower arrangement may exist. A fragment that is no step's reactant has seldom had such a start.", "Of 161 random states and tops on covered faces, a search twice as long from another seed found one lower by over 0.1 eV for 29 (18%), by 1.12 eV at most, and only a higher one for 25. It found one for 1 of the 2 that had none.", "In 14 random cases with no spin in the narrower cells, VASP's r²SCAN+rVV10 gave the saddles' heights over their two ends within 0.008 eV of this program's on average (1.0% of their mean size), and 0.04 eV at worst."], "outcome": "The top is a saddle that was converged on DFT's forces, with a negative curvature along its mode. DFT relaxations from its two sides gave the structures before and after it. Those could stop at 0.05 eV/Å, so either may be a shelf and no true minimum. It's the highest point of a path of several stages, not all of which DFT followed. The reactants are still whole on both sides of this saddle, so it only changes how they're bound. A further search went on from there towards the products, and its top lies 0.78 eV lower in rev-vdW-DF2.", "top_above_the_reactants_eV": {"covered": {"rev-vdW-DF2": 2.24, "r²SCAN+rVV10": 2.11, "optB88-vdW": 2.31, "RPBE": 3.64, "range": "1.53 eV, 59% of their mean size (0.20 eV without RPBE)"}, "clean": {"r²SCAN+rVV10": 1.6, "optB88-vdW": 1.7, "RPBE": 2.43}}, "top_above_the_free_molecule_eV": {"covered": {"rev-vdW-DF2": 0.82, "r²SCAN+rVV10": 0.33, "optB88-vdW": 0.65, "RPBE": 4.38, "range": "4.05 eV, 262% of their mean size (0.49 eV without RPBE)", "signs": "agree"}, "clean": {"r²SCAN+rVV10": -0.06, "optB88-vdW": 0.24, "RPBE": 2.68}}, "rise_of_the_top_from_the_clean_face_eV": {"r²SCAN+rVV10": 0.39, "optB88-vdW": 0.42, "RPBE": 1.71, "signs": "agree"}, "rates": {"about": "By transition-state theory, at kT/h over the highest in free energy of the top and the two sides, with no tunnelling, diffusion or count of equivalent paths. Where two fragments meet, a constant is per site, and is to be multiplied by both coverages. The adsorbate's atoms vibrate harmonically on a rigid slab, with imaginary modes and those under 50 cm⁻¹ raised to that, which understates the entropy of what is loosely bound. They leave out the layer's own vibrations and the entropy of its arrangements. The products apart have no energy here, so no rise to them is counted.", "°C": [200, 300, 400], "forward": {"rev-vdW-DF2_zero_point_change_to_the_top_eV": -0.18, "rev-vdW-DF2_prefactor_over_the_top_at_300_°C_per_s": "2.8e+12", "log10_rate_constant_per_s": {"rev-vdW-DF2": [-9.5, -5.6, -2.9], "r²SCAN+rVV10": [-8.1, -4.4, -1.9], "optB88-vdW": [-10.3, -6.3, -3.4], "RPBE": [-24.5, -18.0, -13.4], "range": [16.4, 13.6, 11.5], "range_without_RPBE": [2.2, 1.9, 1.5]}}, "from_the_gas": {"about": "Of an ideal gas that is trapped at every collision, and then either leaves or takes this step, on 15 sites a nm². It assumes a free way to where the path begins, which may be a ready hole in the layer, so the real chance may be orders of magnitude lower.", "collisions_per_site_and_s_at_10_Pa": [4100.0, 3700.0, 3400.0], "log10_chance_per_collision_if_the_way_in_is_free": {"rev-vdW-DF2": [-13.4, -12.0, -10.9], "r²SCAN+rVV10": [-8.2, -7.7, -7.3], "optB88-vdW": [-11.6, -10.5, -9.6], "RPBE": [-51.3, -43.3, -37.6], "range": [43.1, 35.6, 30.3], "range_without_RPBE": [5.2, 4.3, 3.6]}}}, "in_rev-vdW-DF2": {"apart": {"Ir(EtCp)(cod)*": "C to 1 Ir"}, "along_the_path": {"before": {"eV_against_the_top_on_the_structures_mesh": -1.44, "parting_Ir1–C20_Å": 2.11, "bonded": "C to 1 Ir"}, "top": {"eV_against_the_top_on_the_structures_mesh": 0.0, "parting_Ir1–C20_Å": 2.3, "bonded": "C to 1 Ir (×2)"}, "after": {"eV_against_the_top_on_the_structures_mesh": -0.91, "parting_Ir1–C20_Å": 2.31, "bonded": "Ir to 1 Ir; C to 1 Ir (×2)"}}, "at_the_top": {"bonds_to_the_slab_Å": {"C18–Ir(s)": [2.15], "C20–Ir(s)": [2.17]}, "own_bonds_Å": {"C2–C6": 1.53, "Ir1–C9": 2.23, "C6–C9": 1.5, "Ir1–C10": 2.18, "C9–C10": 1.44, "Ir1–C12": 2.17, "C10–C12": 1.44, "Ir1–C14": 2.19, "C12–C14": 1.43, "Ir1–C16": 2.21, "C9–C16": 1.43, "C14–C16": 1.45, "Ir1–C18": 2.37, "Ir1–H19": 1.83, "C18–H19": 1.22, "Ir1–C20": 2.3, "C18–C20": 1.5, "Ir1–H21": 1.85, "C20–H21": 1.21, "C20–C22": 1.53, "C22–C25": 1.55, "C25–C28": 1.49, "C28–C30": 1.36, "C30–C32": 1.5, "C18–C35": 1.53, "C32–C35": 1.54}, "bader_charge_e": 0.68, "bader_charges_e": {"Ir1": 0.48, "C2": 0.03, "C6": 0.07, "C9": -0.05, "C10": -0.07, "C12": -0.06, "C14": -0.07, "C16": -0.08, "C18": -0.17, "C20": -0.22, "C22": 0.05, "C25": 0.04, "C28": -0.04, "C30": -0.04, "C32": 0.04, "C35": 0.05}, "work_function_eV": {"the_layer_alone": 6.1, "with_it": 4.31}, "wavenumbers_cm-1": "151i 37 46 56 65 75 88 99 107 143 152 164 173 186 220 227 264 271 291 315 324 340 364 393 429 441 482 530 540 581 609 629 647 668 719 741 767 783 801 815 834 840 847 864 872 880 891 903 960 972 975 982 988 1002 1017 1039 1044 1046 1053 1082 1118 1162 1174 1180 1191 1202 1204 1225 1245 1246 1280 1292 1297 1313 1336 1340 1349 1361 1370 1378 1383 1398 1405 1409 1415 1437 1447 1453 1459 1588 1903 1968 2854 2902 2914 2919 2934 2951 2951 2962 2966 2981 2995 3009 3016 3031 3048 3074 3120 3141 3152", "to_the_nearest_spectators_Å": ["H26–O(l) 2.42", "H36–O(l) 2.72", "H5–O(l) 2.78"], "structure_Å": "Ir1 0.00 0.00 3.11; C2 -2.19 2.87 3.99; H3 -1.74 2.88 5.00; H4 -1.39 3.06 3.26; H5 -2.89 3.71 3.94; C6 -2.90 1.56 3.69; H7 -3.28 1.59 2.65; H8 -3.79 1.45 4.33; C9 -2.08 0.32 3.85; C10 -2.02 -0.78 2.92; H11 -2.57 -0.83 1.98; C12 -1.16 -1.81 3.45; H13 -0.92 -2.75 2.95; C14 -0.67 -1.35 4.70; H15 0.01 -1.90 5.36; C16 -1.23 -0.04 4.95; H17 -1.05 0.57 5.83; C18 1.42 1.50 1.94; H19 0.23 1.57 2.20; C20 1.99 0.11 1.97; H21 1.16 -0.76 1.89; C22 3.20 -0.35 2.80; H23 4.12 -0.19 2.21; H24 3.11 -1.45 2.88; C25 3.42 0.26 4.20; H26 3.96 1.21 4.10; H27 4.09 -0.42 4.74; C28 2.18 0.48 5.00; H29 1.89 -0.30 5.71; C30 1.46 1.63 4.99; H31 0.66 1.74 5.73; C32 1.71 2.85 4.16; H33 0.80 3.46 4.15; H34 2.48 3.48 4.64; C35 2.15 2.61 2.70; H36 1.99 3.56 2.17; H37 3.22 2.40 2.62; Ir(s) 0.95 1.95 -0.11; Ir(s) 2.28 -0.39 -0.13; O(l) 5.97 1.87 2.93; O(l) 1.20 6.05 2.92; O(l) -5.45 4.19 2.95"}}, "notes": ["On the clean face, the reactants are still whole on both sides of the saddle, so it only changes how they're bound. ", "In RPBE the reactant lies above the free molecule at this structure, so barriers and rates from that state mean little there."], "run_times": ["a search for a fragment's layers with the learned potential PET-MAD (212 atoms): 5,103 s on 16 vCPUs (AMD EPYC).", "anneals by molecular dynamics, and relaxations with a learned potential, and not DFT (168 atoms): 141 s on one shared H100.", "relaxations with a learned potential, and not DFT (168 atoms): 1 s on one shared H100.", "rev-vdW-DF2 relaxation of a slab in our DFT code, 4 runs (168 atoms): 200 to 463 s each on 16 vCPUs (AMD EPYC, Intel Xeon).", "a run of our DFT code that needed more memory, 2 runs (168 atoms): 357 to 475 s each on 16 vCPUs (Intel Xeon).", "rev-vdW-DF2 single point on a slab in our DFT code, with a search for lower electronic states, 2 runs (168 atoms): 722 to 909 s each on 32 vCPUs (AMD EPYC, Intel Xeon).", "a search for a fragment's poses with the learned potential PET-MAD (187 atoms): 888 s on 16 vCPUs (AMD EPYC).", "a search for a step's saddles with the learned potential PET-MAD, 3 runs (187 to 205 atoms): 4,451 to 9,974 s each on 16 vCPUs (AMD EPYC, Intel Xeon).", "a search for a fragment's poses among spectators with the learned potential PET-MAD (205 atoms): 1,012 s on 16 vCPUs (Intel Xeon).", "rev-vdW-DF2 search for a saddle and its ends in our DFT code, with the learned potential PET-MAD choosing the steps, 2 runs (205 atoms): 3,038 to 4,239 s each on 16 vCPUs (AMD EPYC).", "r²SCAN+rVV10 single point on a slab in our DFT code, with a search for lower electronic states (168 atoms): 895 s on 16 vCPUs (AMD EPYC).", "optB88-vdW single point on a slab in our DFT code, with a search for lower electronic states (168 atoms): 353 s on 16 vCPUs (Intel Xeon).", "RPBE single point on a slab in our DFT code, with a search for lower electronic states (168 atoms): 244 s on 16 vCPUs (AMD EPYC).", "rev-vdW-DF2 single point on a slab in our DFT code, with a search for lower electronic states (168 atoms): 229 s on 16 vCPUs (Intel Xeon).", "a run of our DFT code that needed more memory (205 atoms): 1,084 s on 32 vCPUs (AMD EPYC).", "rev-vdW-DF2 single point on a slab in our DFT code, with a search for lower electronic states (205 atoms): 782 s on 60 vCPUs (AMD EPYC).", "r²SCAN+rVV10 single point on a slab in our DFT code, with a search for lower electronic states (205 atoms): 1,191 s on 32 vCPUs (Intel Xeon).", "optB88-vdW single point on a slab in our DFT code, with a search for lower electronic states (205 atoms): 202 s on 32 vCPUs (AMD EPYC).", "RPBE single point on a slab in our DFT code, with a search for lower electronic states (205 atoms): 129 s on 32 vCPUs (AMD EPYC).", "rev-vdW-DF2 force constants of an adsorbate by finite differences in our DFT code, 7 runs (205 atoms): 2,173 to 5,857 s each on 16 vCPUs (Intel Xeon)."]}